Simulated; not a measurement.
{"material": "amorphous In₉₂Hf₈ oxide", "family": "amorphous oxide semiconductors", "design": {"base": "In", "second": "Hf", "second_percent": 8, "third": null, "third_percent": 0, "fourth": null, "fourth_percent": 0}, "nominal_atomic_percent": {"Hf": 3.15, "In": 36.22, "O": 60.63}, "method": "One cell of this glass, which learned potentials quenched from the melt and DFT then relaxed. One cell's values scatter about the glass's. Springs kept the hot anions from pairing. So fast a quench leaves more disorder than a real glass has, and the composition may really crystallise or unmix. VASP then calculated the cells in r²SCAN+rVV10 at one k-point, without spin. A cell counts as relaxed if no force is over 0.15 eV/Å. A learned potential proposes how the ions follow a strain or a field, and directions in which it slides are pinned. That can leave one cell's modulus a fifth too high. The moduli are Voigt's averages, an upper bound. Neighbours are counted within 1.32 times the cation's usual distance to its three nearest anions, and their means are over the cations. The mean bond length averages each kind of bond's median. The formation energy is from the elements' crystals and molecules, whose runs had their own cutoff and k-meshes, with no correction. The electrons' responses are plain r²SCAN's. ε∞ is from our DFT code, by perturbation theory on a 3×3×3 mesh, with the cells as VASP had relaxed them. The ions' part of κ is VASP's, with Born charges from a finite field at one k-point. The spectrum is VASP's, of independent electrons on a 3×3×3 mesh, with the empty bands raised by HSE06's shift. Tauc's line is fitted where α is 30,000 to 200,000 per cm, and no gap is given where it ends well below the cells' lowest transitions. The index is at 633 nm, from our DFT code's ε∞, with that spectrum's dispersion.", "check_against_measurements": {"summary": "Against measurements on dense films and bulk glasses of oxides and oxynitrides, this method's mean error, and its root-mean-square error in a change, were: density 1% low and 5% (45 cases); Young's modulus 18% low and 21% (29 cases); index 1% high and 3% (34 cases); dielectric constant κ 3% low and 37% (76 cases); Tauc gap 13% low and 23% (31 cases, and 1 with no value). Over amorphous materials of all sorts, they were 1% high and 2% for 50 bond lengths, and 1% high and 13% for 53 coordination numbers. No formation energy or thermal conductivity was compared. Those cases had ε∞ from VASP's finite field at one k-point, so the index and κ with our DFT code's ε∞ haven't been compared with measurements.", "properties": {"density": {"bar": "met", "least_change_taken_as_resolved": "12%"}, "Young's modulus": {"bar": "missed, with an error in a change of 21% (23% among films), against a bar of 11% and 64% for predicting no change", "least_change_taken_as_resolved": "26%"}, "refractive index": {"bar": "missed, with an error in a change of 4.1% among films, against a bar of 3.5% and 19% for predicting no change", "least_change_taken_as_resolved": "7%"}, "dielectric constant κ": {"bar": "missed, with an error in a change of 37% (45% among films), against a bar of 15% and 90% for predicting no change", "least_change_taken_as_resolved": "57%"}, "mean bond length": {"bar": "missed, with an error in a change of 2.7% among films, against a bar of 2% and 22% for predicting no change", "least_change_taken_as_resolved": "4%"}, "mean coordination number": {"bar": "missed, with an error in a change of 13% (15% among films), against a bar of 10% and 69% for predicting no change", "least_change_taken_as_resolved": "17%"}}}, "atoms_in_the_cell": {"Hf": 3, "In": 36, "O": 60}, "density_g_per_cm3": 7.152, "youngs_modulus_gpa": 107.207, "mean_coordination": 5.59, "mean_bond_length_angstrom": 2.149, "formation_energy_ev_per_atom": -1.959, "static_dielectric_constant": 19.576, "refractive_index": 2.189, "bulk_modulus_gpa": 108.122, "shear_modulus_gpa": 40.16, "electronic_dielectric_constant": 4.518, "hse06_gap_between_levels_at_gamma_ev": 2.348, "failures": [], "structure_from_the_learned_potential": {"cubic_cell_side_angstrom": 10.941, "positions_angstrom": {"Hf": [[10.505, 9.714, 0.216], [1.826, 2.221, 5.314], [7.023, 7.693, 0.683]], "In": [[0.075, 7.381, 6.487], [6.377, 5.076, 2.889], [6.917, 1.726, 7.867], [7.27, 10.906, 2.468], [3.984, 5.648, 0.719], [9.055, 6.841, 9.287], [10.778, 4.466, 4.23], [6.503, 2.619, 0.054], [0.902, 7.694, 2.314], [5.867, 5.185, 9.129], [8.731, 7.516, 3.424], [9.185, 3.307, 9.628], [5.345, 3.368, 5.728], [4.625, 2.294, 2.855], [3.353, 2.447, 8.145], [10.675, 10.15, 4.416], [5.692, 7.093, 5.675], [5.116, 8.363, 8.825], [2.796, 8.541, 5.375], [4.917, 8.86, 2.645], [5.421, 10.771, 5.666], [7.59, 10.448, 9.958], [2.214, 10.166, 7.995], [3.138, 5.7, 7.161], [3.046, 5.56, 3.855], [2.091, 0.038, 2.457], [8.747, 1.953, 5.122], [1.799, 2.717, 0.236], [9.848, 1.716, 1.874], [4.364, 0.088, 10.856], [9.583, 4.8, 1.497], [10.657, 0.91, 7.983], [8.265, 9.476, 6.601], [1.244, 6.249, 10.246], [0.216, 4.265, 7.474], [8.156, 5.26, 6.421]], "O": [[10.455, 6.155, 2.96], [1.179, 6.148, 8.132], [3.559, 10.254, 6.209], [5.401, 6.98, 1.668], [8.692, 0.129, 0.753], [4.233, 7.632, 4.134], [9.623, 8.452, 5.043], [7.171, 6.573, 10.018], [6.847, 9.498, 8.253], [6.024, 0.968, 9.732], [7.35, 6.138, 4.523], [3.675, 9.766, 9.312], [0.166, 2.779, 9.05], [5.006, 1.687, 7.024], [7.244, 8.797, 2.492], [1.612, 9.203, 3.645], [9.279, 3.361, 3.351], [7.127, 3.437, 9.113], [6.584, 8.943, 5.48], [4.079, 7.597, 7.07], [0.824, 8.101, 0.172], [7.951, 6.117, 1.845], [6.624, 6.219, 7.368], [8.726, 1.159, 8.864], [3.747, 2.142, 4.774], [8.802, 8.629, 10.62], [2.157, 3.741, 6.856], [1.755, 1.164, 7.209], [4.508, 5.237, 5.384], [0.982, 0.892, 4.063], [4.494, 4.201, 7.905], [8.997, 0.576, 3.514], [7.492, 3.282, 6.288], [3.05, 1.589, 9.955], [4.326, 6.625, 9.725], [2.455, 4.624, 10.556], [9.382, 7.95, 7.648], [5.852, 1.233, 1.432], [5.417, 10.776, 3.558], [5.618, 4.426, 0.232], [3.532, 9.86, 1.467], [0.156, 3.287, 1.287], [0.456, 0.356, 1.169], [1.751, 3.865, 4.099], [4.359, 4.492, 2.571], [7.321, 0.59, 6.098], [1.129, 9.134, 6.56], [10.198, 5.644, 10.613], [1.884, 6.566, 5.411], [2.99, 1.766, 1.729], [10.166, 5.547, 5.874], [9.837, 0.066, 6.233], [5.984, 9.3, 0.024], [2.399, 6.37, 2.0], [0.32, 10.343, 9.328], [6.334, 3.13, 3.792], [10.166, 8.964, 2.289], [8.499, 3.087, 0.653], [9.279, 4.917, 8.239], [10.643, 2.804, 5.881]]}}, "structure_relaxed_by_dft": {"cubic_cell_side_angstrom": 10.933, "positions_angstrom": {"Hf": [[10.494, 9.716, 0.226], [1.825, 2.22, 5.311], [7.029, 7.694, 0.69]], "In": [[0.069, 7.377, 6.477], [6.384, 5.058, 2.887], [6.909, 1.731, 7.861], [7.269, 10.885, 2.469], [3.976, 5.629, 0.721], [9.053, 6.838, 9.284], [10.772, 4.471, 4.23], [6.503, 2.618, 0.058], [0.907, 7.691, 2.315], [5.862, 5.18, 9.121], [8.73, 7.51, 3.425], [9.178, 3.301, 9.622], [5.344, 3.368, 5.725], [4.636, 2.27, 2.855], [3.354, 2.439, 8.139], [10.669, 10.144, 4.426], [5.686, 7.094, 5.659], [5.117, 8.337, 8.804], [2.79, 8.528, 5.362], [4.897, 8.848, 2.623], [5.405, 10.777, 5.656], [7.586, 10.443, 9.951], [2.218, 10.153, 7.972], [3.137, 5.693, 7.162], [3.05, 5.553, 3.851], [2.091, 0.045, 2.456], [8.741, 1.951, 5.121], [1.779, 2.692, 0.229], [9.847, 1.719, 1.889], [4.364, 0.078, 10.842], [9.587, 4.8, 1.491], [10.652, 0.912, 7.978], [8.256, 9.475, 6.6], [1.256, 6.254, 10.239], [0.217, 4.268, 7.475], [8.147, 5.257, 6.417]], "O": [[10.449, 6.157, 2.958], [1.175, 6.156, 8.123], [3.547, 10.244, 6.193], [5.387, 6.976, 1.645], [8.703, 0.12, 0.754], [4.226, 7.616, 4.118], [9.602, 8.448, 5.049], [7.146, 6.59, 9.991], [6.854, 9.47, 8.257], [6.018, 0.966, 9.719], [7.341, 6.134, 4.517], [3.691, 9.759, 9.284], [0.182, 2.778, 9.064], [4.999, 1.678, 7.02], [7.243, 8.783, 2.498], [1.618, 9.204, 3.644], [9.258, 3.36, 3.369], [7.123, 3.438, 9.109], [6.567, 8.946, 5.483], [4.064, 7.593, 7.051], [0.815, 8.095, 0.183], [7.943, 6.103, 1.832], [6.612, 6.225, 7.359], [8.724, 1.162, 8.857], [3.748, 2.134, 4.771], [8.8, 8.618, 10.626], [2.156, 3.745, 6.848], [1.756, 1.167, 7.201], [4.507, 5.237, 5.386], [0.964, 0.909, 4.05], [4.497, 4.192, 7.902], [8.989, 0.57, 3.515], [7.492, 3.28, 6.288], [3.051, 1.579, 9.948], [4.286, 6.609, 9.701], [2.437, 4.605, 10.556], [9.372, 7.946, 7.644], [5.866, 1.225, 1.43], [5.391, 10.768, 3.545], [5.624, 4.428, 0.24], [3.508, 9.843, 1.448], [0.171, 3.296, 1.321], [0.467, 0.386, 1.148], [1.754, 3.862, 4.095], [4.366, 4.477, 2.579], [7.311, 0.594, 6.084], [1.114, 9.132, 6.536], [10.198, 5.644, 10.606], [1.869, 6.555, 5.394], [2.998, 1.765, 1.72], [10.148, 5.551, 5.869], [9.827, 0.078, 6.228], [5.978, 9.308, 0.044], [2.401, 6.36, 1.994], [0.316, 10.325, 9.32], [6.346, 3.113, 3.795], [10.16, 8.973, 2.302], [8.504, 3.083, 0.66], [9.266, 4.909, 8.237], [10.638, 2.805, 5.894]]}}, "run_times": ["r²SCAN response to a field in our DFT code, 3 runs (99 atoms): 32 to 41 s each on one H100."]}